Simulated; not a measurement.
{"formula": "Pd3Pt", "space_group": "Cmmm", "property": "band gap", "method": {"name": "HSE06, without phonons or spin–orbit coupling", "program": "dft", "known_error": "In our tests HSE06 closed several narrow gaps, of up to 0.3 eV, and an optical one of 0.75 eV. A zero can also be false where the real crystal has a lower symmetry."}, "notes": ["The remaining notes are on the crystal's structure and ground state.", "The magnetic orders were compared without spin–orbit coupling, which is strong on Pt, and can change which is lowest."], "caution": "The crystal's structure or ground state is in some doubt; see the notes after the results.", "values": {"band_gap_eV": 0.0}, "structure": {"cell": {"a": 5.54, "b": 7.861, "c": 2.76}, "sites": [["Pd", "2a", 0, 0, 0], ["Pd", "4f", 0.25, 0.25, 0.5], ["Pt", "2b", 0.5, 0, 0]], "relaxed_in": "r²SCAN", "starting_structure": "a calculated one, made by putting other elements into a structure from the Materials Project or the Crystallography Open Database and relaxing it with the learned potential PET-OMat"}, "ground_state": {"method": "r²SCAN", "program": "dft", "energy_above_hull_meV_per_atom": 0, "band_gap_eV": 0.0, "band_gap_with_spin_orbit_eV": 0.0, "magnetic_order": "ferromagnetic"}, "notes_on_the_results": {"notes": ["Neither spin has a gap at the Fermi level in HSE06.", "The remaining notes are on the crystal's structure and ground state.", "DFT often gives a metal weak moments that the real one lacks, so this one's may not be real."]}, "run_times": {"this_property": ["HSE06 single point with band energies (4 atoms, 250 k-points, bands at 10 k-points, spin-polarised): 5.4 min on 16 vCPUs (AMD EPYC).", "HSE06 single point (4 atoms, 250 k-points, spin-polarised): 69 s on 16 vCPUs (AMD EPYC).", "Together these used 1.7 vCPU-hours."]}}